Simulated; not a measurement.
{"formula": "Ti4CrAu3", "space_group": "P4/mmm", "property": "relaxed structure and formation energy", "method": {"name": "r²SCAN", "program": "our DFT code", "known_error": "On magnetic metals in our tests, it missed measured formation enthalpies by 0.08 eV per atom and volumes by 2% on average. Its competing phases and elements may have used any of our builds. Put on one zero, their energies agreed within 0.13 meV per atom in nine of ten, but about one magnetic run in fifty ended in another state."}, "notes": ["A learned potential took the relaxation's first steps, and DFT finished it. No distortion of lower symmetry was looked for, except any that an order of spins or orbitals brings, so the crystal may be unstable against one.", "The values with spin–orbit coupling rest on a further run, with no atom moved and the spins started along c. All the others leave it out. In our tests on six compounds, our DFT code and VASP differed by 0.01 eV per atom on average in the coupling's effect on the formation energy.", "The hull is built from a list of measured and predicted phases of these elements, in the same method. Most of those were relaxed by a learned potential and then loosely by DFT, which in a few left the potential's cell as it was.", "In our tests the cohesive energies of 22 transition metals missed by 0.4 eV per atom on average, and a compound carries its elements' errors in proportion.", "The states at the Fermi level are averaged over about 0.1 eV.", "A label such as Ti1 counts that element's sites, in the structure's order.", "The formation energy is relative to ω-Ti (lower in r²SCAN than its usual form), antiferromagnetic bcc Cr and fcc Au.", "Our list of phases has no other structure of this formula, so none was compared.", "r²SCAN puts the magnetic metals Cr, Fe and Co too low in energy beside many of their compounds, so one that has been made can seem unstable, most of all where that element is among its competing phases. In our tests, the formation energies of CoSb, Co₂P, Zr₂Co, HfCo₂, FeGe, FeSi and Cr₃Si lay about 0.1 to 0.2 eV per atom above measured ones, but those of Pt's alloys with Cr or Fe (CrPt₃, FePt, FePt₃ and Fe₃Pt) lay about as far below.", "r²SCAN can give a metal moments that are too large, or that the real one lacks, and can choose the wrong order."], "caution": "Some of these results are doubtful; see the notes after them.", "values": {"formation_energy_eV_per_atom": -0.328, "energy_above_hull_meV_per_atom": 67, "cohesive_energy_eV_per_atom": 4.39, "band_gap_eV": 0.0, "states_at_fermi_level_per_eV_per_atom": 0.67, "unenhanced_sommerfeld_coefficient_mJ_per_K2_per_mol_of_atoms": 1.59, "density_g_per_cm3": 10.62, "volume_Å3_per_atom": 16.31, "magnetic_order": "antiferromagnetic", "kind_of_order_is_decided_in_this_method": false, "net_moment_μB_per_formula_unit": 0.0, "formation_energy_with_spin_orbit_eV_per_atom": -0.357, "band_gap_with_spin_orbit_eV": 0.0, "states_at_fermi_level_with_spin_orbit_per_eV_per_atom": 0.68, "dimensions_of_bonding": 3, "is_polar": false, "nearest_neighbours_Å": {"Ti–Cr": 2.61, "Ti–Au": 2.79}, "neighbours": {"Ti1": "4 Cr at 2.61 Å, 4 Au at 2.79 Å and 5 Ti (1 at 3.01 and 4 at 3.02 Å)", "Ti2": "8 Au (4 at 2.85 and 4 at 2.89 Å) and 4 Ti at 3.02 Å [cuboctahedron]", "Cr": "8 Ti at 2.61 Å and 4 Cr at 3.02 Å", "Au1": "8 Ti at 2.85 Å and 4 Au at 3.02 Å [cuboctahedron]", "Au2": "8 Ti (4 at 2.79 and 4 at 2.89 Å) and 4 Au at 3.02 Å"}, "shortest_distances_of_other_pairs_Å": {"Cr–Au": 3.3}, "lowest_mixture_of_other_formulas": [{"formula": "TiAu", "space_group": "Pmma", "share_of_atoms": 0.625, "formation_energy_eV_per_atom": -0.478, "structure_is_from": "the Materials Project"}, {"formula": "Ti3Au", "space_group": "Pm-3n", "share_of_atoms": 0.25, "formation_energy_eV_per_atom": -0.387, "structure_is_from": "the Materials Project"}, {"formula": "Cr", "share_of_atoms": 0.125}], "energy_above_that_mixture_meV_per_atom": 67}, "structure": {"cell": {"a": 3.025, "c": 14.266}, "sites": [["Ti", "2g", 0, 0, 0.1054], ["Ti", "2g", 0, 0, 0.3678], ["Cr", "1c", 0.5, 0.5, 0], ["Au", "1d", 0.5, 0.5, 0.5], ["Au", "2h", 0.5, 0.5, 0.2312]], "relaxed_in": "r²SCAN", "before_relaxation": {"source": "a calculated one from the Alexandria database", "space_group": "P4/mmm", "cell": {"a": 3.011, "c": 14.478}, "sites": [["Ti", "2g", 0, 0, 0.1001], ["Ti", "2g", 0, 0, 0.3669], ["Cr", "1c", 0.5, 0.5, 0], ["Au", "1d", 0.5, 0.5, 0.5], ["Au", "2h", 0.5, 0.5, 0.2318]]}}, "notes_on_the_results": {"notes": ["The magnetic order is undecided, since the lowest states are too close to rank with confidence."]}, "run_times": {"relaxation_and_ground_state": ["The learned potential PET-OMat, first guess at the structure, which DFT may not use (8 atoms): 13 s on 4 vCPUs (AMD EPYC).", "Our DFT code, r²SCAN single point, 14 runs: from 11 s (8 atoms, 324 k-points, light settings) to 47 s (8 atoms, 676 k-points, spin-polarised) on 4 vCPUs (AMD EPYC), summing to 5.9 min.", "Our DFT code, r²SCAN single point, 4 runs (16 atoms, spin-polarised): from 31 s (338 k-points) to 40 s (144 k-points, light settings) on 16 vCPUs (AMD EPYC), summing to 2.5 min.", "Our DFT code, r²SCAN relaxation, 7 runs (spin-polarised): from 15 s (8 atoms, 288 k-points, 6 steps) to 28 s (8 atoms, 676 k-points, 4 steps) on 16 vCPUs (AMD EPYC), summing to 2.5 min.", "Our DFT code, r²SCAN single point, 3 runs (spin-polarised, light settings): from 50 s (8 atoms, 288 k-points) to 2.3 min (16 atoms, 144 k-points) on 4 vCPUs (AMD EPYC), summing to 4.0 min.", "Our DFT code, r²SCAN single point, 2 runs (16 atoms, 196 k-points, spin-polarised, light settings): 26 to 27 s each on 16 vCPUs (AMD EPYC).", "Our DFT code, r²SCAN single point with band energies (16 atoms, 338 k-points, bands at 120 k-points, spin-polarised): 51 s on 16 vCPUs (AMD EPYC).", "Our DFT code, r²SCAN single point with density of states (16 atoms, 98 k-points, 784-point k-mesh for the density of states, spin-polarised): 29 s on 16 vCPUs (AMD EPYC).", "Our DFT code, r²SCAN+SOC single point with density of states (16 atoms, 98 k-points, 784-point k-mesh for the density of states): 89 s on 16 vCPUs (AMD EPYC).", "Together these used 3.0 vCPU-hours."]}}